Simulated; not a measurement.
{"formula": "LaB6", "space_group": "Pm-3m", "property": "relaxed structure and ground state", "method": {"name": "r²SCAN+D4", "program": "dft", "in_general": "The crystal is relaxed with density functional theory in a plane-wave PAW code, using r²SCAN+D4, with spin. That is r²SCAN, a meta-GGA functional, with the D4 correction for dispersion forces. DFT starts from a learned potential's guess (PET-MAD or PET-OMat) where that lies near the starting structure, and from the starting structure too where the guess goes far. A few collinear magnetic orders are tried wherever a moment survives, and the relaxation keeps the starting symmetry unless such an order lowers it. All this is at 0 K, for perfectly ordered crystals, without zero-point energy, spin–orbit coupling or a Hubbard U. D4 adds an attraction between pairs of atoms, whose strength goes by their elements, their numbers of neighbours and their estimated charges, and a term for triples. For many elements the pairs' strength can change abruptly with the number of neighbours, which put steps of up to 40 meV per atom in the energies of their measured crystals as we scaled the cells. Such steps turned up with Be, Na, Mg, K, Ca, Cr, Mn, Fe, Co, Ni, Rb, Sr, Tc, Ru, Pd, In, Sn, Cs, Ba, Eu, Re, Os, Tl and Pb, though seldom with some of them. Smaller ones, of up to about 7 meV per atom, also turned up with some of the other elements, most often Mo and W."}, "structure": {"cell": {"a": 4.14}, "sites": [["La", "1a", 0, 0, 0], ["B", "6f", 0.1999, 0.5, 0.5]], "relaxed_in": "r²SCAN+D4", "starting_structure": "a measured one from the Crystallography Open Database", "before_relaxation": {"space_group": "Pm-3m", "cell": {"a": 4.157}, "sites": [["La", "1a", 0, 0, 0], ["B", "6f", 0.1985, 0.5, 0.5]]}}, "values": {"volume_Å3_per_atom": 10.14, "density_g_per_cm3": 4.77, "formation_energy_eV_per_atom": -0.641, "band_gap_eV": 0.0, "magnetic_order": "none"}, "measured": ["Measured at an unlisted temperature: a = 4.157 Å (source paper unknown; COD 2104747). The relaxed volume is 1.2% smaller. In the measured cell, the relaxed fractional coordinates put every atom within 0.01 Å of its measured place."], "notes_on_the_results": {"notes": ["Relaxed LaB₆: space group Pm-3m, 7 atoms in the primitive cell, 10.14 Å³ per atom, 4.77 g/cm³", "Neighbours: La has 24 B at 3.04 Å. B has 5 B (1 at 1.66 and 4 at 1.76 Å) and 4 La at 3.04 Å.", "Formation energy: −0.641 eV per atom, from double hcp La (space group P6_3/mmc) and α-rhombohedral B (space group R-3m).", "Magnetism: no moments survive from a start with parallel spins.", "Band gap (r²SCAN+D4): none, so it is a metal. The density of states at the Fermi level, averaged over about 0.1 eV, is 0.11 per eV per atom."]}, "run_times": {"this_calculation": ["r²SCAN+D4 single point, 4 runs (7 atoms): from 2 s (500 k-points, light settings) to 3 s (500 k-points, spin-polarised, light settings) on 4 vCPUs (AMD EPYC), summing to 11 s.", "r²SCAN+D4 relaxation (7 atoms, 500 k-points, 5 steps): 8 s on 4 vCPUs (AMD EPYC).", "r²SCAN+D4 single point with band energies (7 atoms, 686 k-points, bands at 118 k-points): 4 s on 4 vCPUs (AMD EPYC).", "Together these used 92 vCPU-seconds."]}}